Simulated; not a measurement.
{"formula": "Cs2CO3", "space_group": "P2_1/c", "property": "relaxed structure and ground state", "method": {"name": "SCAN", "program": "VASP 6.6.1", "in_general": "The crystal is relaxed with density functional theory in VASP, a plane-wave PAW code, using SCAN, a meta-GGA functional, with spin. DFT starts from a learned potential's guess (PET-MAD or PET-OMat) where that lies near the starting structure, and from the starting structure too where the guess goes far. A few collinear magnetic orders are tried wherever a moment survives, and the relaxation keeps the starting symmetry unless such an order lowers it. All this is at 0 K, for perfectly ordered crystals, without zero-point energy, spin–orbit coupling, a Hubbard U or long-range dispersion forces. VASP gives the energies, forces and stresses, and our own optimiser moves the atoms and the cell, with the stress corrected for the finite cutoff."}, "structure": {"cell": {"a": 6.111, "b": 10.17, "c": 8.155, "beta": 97.33}, "sites": [["Cs", "4e", 0.2412, 0.2055, 0.4825], ["Cs", "4e", 0.2558, 0.5858, 0.3274], ["C", "4e", 0.2601, 0.5753, 0.7373], ["O", "4e", 0.116, 0.6162, 0.828], ["O", "4e", 0.2425, 0.0412, 0.1732], ["O", "4e", 0.4226, 0.6496, 0.7088]], "relaxed_in": "SCAN", "starting_structure": "a calculated one from the Materials Project", "before_relaxation": {"space_group": "P2_1/c", "cell": {"a": 6.166, "b": 10.399, "c": 7.989, "beta": 97.02}, "sites": [["Cs", "4e", 0.2385, 0.2163, 0.4773], ["Cs", "4e", 0.2582, 0.5834, 0.3183], ["C", "4e", 0.2542, 0.5803, 0.7367], ["O", "4e", 0.0982, 0.6262, 0.8141], ["O", "4e", 0.2415, 0.0364, 0.1774], ["O", "4e", 0.4234, 0.6504, 0.7154]]}}, "values": {"volume_Å3_per_atom": 20.94, "density_g_per_cm3": 4.31, "formation_energy_eV_per_atom": -1.912, "band_gap_eV": 3.92, "least_direct_gap_eV": 3.93, "magnetic_order": "none"}, "notes_on_the_results": {"notes": ["Relaxed Cs₂CO₃: space group P2_1/c, 24 atoms in the primitive cell, 20.94 Å³ per atom, 4.31 g/cm³", "Neighbours: Cs1 has 7 O (5 at 2.97 to 3.11 and 2 at 3.55 to 3.61 Å) [1 more O at 4.13 Å]. Cs2 has 8 O at 3.08 to 3.21 Å and 1 C at 3.34 Å [3 more C at 3.48 to 3.53 Å]. C has 3 O at 1.29 Å and 1 Cs at 3.34 Å. O1 has 1 C at 1.29 Å and 5 Cs at 2.97 to 3.61 Å. O2 has 1 C at 1.29 Å and 5 Cs at 3.01 to 3.11 Å. O3 has 1 C at 1.29 Å and 5 Cs at 3.08 to 3.21 Å. The shortest Cs–Cs distance is 3.89 Å.", "DFT ends in this structure from the starting structure.", "Formation energy: −1.912 eV per atom, from bcc Cs (space group Im-3m), graphite (space group P6_3/mmc) and O₂ molecules.", "Magnetism: no moments survive from a start with parallel spins.", "Band gap (SCAN): 3.92 eV, indirect, from a point near k = (0.18, 0, −0.23) to Γ. At their nearest, the two edges' k-points lie 0.24 Å⁻¹ apart. The least direct gap is 3.93 eV, at Γ. Here k is in the reciprocal axes of the conventional cell."]}, "run_times": {"this_calculation": ["The learned potential PET-MAD, first guess at the structure, which DFT may not use (24 atoms): 13 s on 4 vCPUs (Intel Xeon).", "VASP, SCAN single point, 2 runs (24 atoms, 12 k-points, spin-polarised, light settings): 10 to 11 min each on 4 vCPUs (AMD EPYC).", "VASP, SCAN single point, 2 runs (24 atoms, 40 k-points): 5.7 to 8.2 min each on 16 vCPUs (AMD EPYC).", "The learned potential PET-OMat, finite-difference Hessian to precondition DFT's relaxation, 4 runs (24 atoms): 9 to 15 s each on 4 vCPUs (Intel Xeon), summing to 46 s.", "VASP, SCAN relaxation, unconverged (24 atoms, 12 k-points, 26 steps): 82 min on 16 vCPUs (AMD EPYC).", "VASP, SCAN relaxation, 3 runs (24 atoms): from 17 min (12 k-points, 7 steps) to 37 min (8 k-points, 20 steps) on 16 vCPUs (AMD EPYC), summing to 77 min.", "VASP, SCAN single point with band energies (24 atoms, 24 k-points, bands at 91 k-points): 27 min on 16 vCPUs (AMD EPYC).", "Together these used 55 vCPU-hours."]}}